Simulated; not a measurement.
{"film": "amorphous In–Ga–Zn oxide (In:Ga:Zn = 3:2:1)", "defect": "one added O", "series": "Added O atoms in amorphous In–Ga–Zn oxide (In:Ga:Zn = 3:2:1), from site to site", "method": "Plane-wave PAW DFT in our DFT code, at the one k-point (¼, ¼, ¼) and at the film's own fixed lattice. r²SCAN found the structures, with the middle of a smooth cutoff at 330 eV in the searches and then at 540 eV. HSE06, DD-PBE0 and HISS are single points at those structures, at 510 eV. DD-PBE0 has 1/ε∞ = 0.267 of exact exchange, by the film's calculated ε∞, and HISS is a double range-separated hybrid. An even number of electrons was relaxed without spin, and then tested for a lower magnetic state in r²SCAN, but in the hybrids only at a peroxide's saddles with a narrow gap. \"HSE06, relaxed\" is no single point, but has each structure converged again in HSE06. At each charge DFT relaxed starting structures about the site. Where a first round of those gave a form of the wanted sort, with an even number of electrons, a learned potential proposed more. The lowest form of that sort was taken, which needn't be the lowest in the cell. Where hops were searched, it then settled, step by step, into any lower minimum that it reaches with its charge kept, either over less than 0.2 eV or, if that minimum is no hop away, by a way no higher than its lowest hop. The film wasn't annealed about it. At −2 the added O is an oxide ion like the rest, and is taken to be the one that is left over when all O are matched to the perfect film's sites by the least movement. At 0 two O are bonded, as a peroxide. The first starts lay within about 3.5 Å of the chosen O, and were followed wherever they relaxed to. The charge −1, which has one hole within 4.2 Å of the added O, was searched from their forms. A single hole counts as trapped if two atoms have at least 0.45 of its spin in r²SCAN, by Hirshfeld's moments. r²SCAN tends to spread a hole, and to distort the film too little about it. It may find none where a hybrid would, and the hybrids' single points may bind one too weakly. That, or a missed form, would make the correlation energy U too low. So a hole was also relaxed in HSE06 directly, with the metals pushed back from one O near the defect, and the spin set there. It began from r²SCAN's lowest minimum, or from the form with no hole, and r²SCAN's starts may include its result. In \"HSE06, relaxed\", levels and comparisons between sites take the lower of the two forms, unless that hole went over 4.2 Å away. Where it's over 0.1 eV the lower, those comparisons leave out the other methods' values that involve this charge, as a film's means always do. They leave out those values in every method where HSE06's hole didn't stay at the defect, and r²SCAN's lies over 0.2 eV above one that spread or went elsewhere. A formation energy has the Fermi level at the same method's conduction edge, counts O from ½O₂ at rest, and has Kumagai and Oba's correction for a charge's images. A level (q/q′) is the Fermi level at which those charges' lowest forms tie. Unless they say otherwise, levels are counted from the same method's conduction edge in the perfect cell, with its atoms at rest, so a positive one is in the band. The valence edge is that cell's highest filled level, and a level under it means that the holes would rather be in the band. Two charges' forms may lie at different places, and what is calculated from both then includes the energy of that move. The edges are from a 2×2×2 mesh through Γ. Electrons that spread over more than a quarter of the atoms are the band's, and give no value. Atoms' charges and spins, lengths and harmonic wavenumbers are r²SCAN's, the last with all but the defect's own atoms held. A free energy adds the ideal gases, those atoms' modes and an O₂'s spin states, less the chosen O's three modes for each O of the film that those atoms include or replace, and no other change in the film's vibrations or edges. To see whether the glass itself had relaxed, each of r²SCAN's forms was undone and relaxed, which can miss a gain. A form one hop away wasn't, and may include one. It's the end of a hop that was recorded, and others may end lower. In, Ga and Zn count as bonded to O, F or N within 2.65, 2.35 and 2.5 Å, and to Cl within 0.35 more. Two anions are bonded within 2.1 Å, or 2.3 with Cl. A metal's count of O leaves out an added O₂. Its bond to O is broken or made if it passes that length by 0.15 Å on both sides. Coordinates are in Å from the middle of the defect's anions, or from the O that has most of a lone hole, as are a form's distances to the chosen site and to other forms. The film's change leaves out any atom that is added or taken out, with its bonds.", "film's_making": "The film is modelled by 8 cubic, periodic and stoichiometric cells of 174 atoms, with no surface and no hydrogen of their own. A learned potential cooled each from a melt, at 10 K/ps from 1,900 to 700 K, at no pressure. r²SCAN relaxed the cells to zero pressure, though a cube keeps a shear stress of about 1 GPa, and aged them: it put a vacancy (neutral, and +2) or a proton at each O, or a hydride beside each metal atom, relaxed, undid that and relaxed again, and kept any form that was over 0.04 eV lower with no O–O or metal–metal bond. A wider search can still find lower ones. A sputtered or ALD film isn't made so, and its structure may differ.", "known_errors": "At 30 sites of ten such defects in three compositions, r²SCAN's search was repeated with up to twice the starts and other random shakes. Of their 55 forms, 51 kept their energy within 0.05 eV. The other four differed by 0.3 to 0.5 eV (20 to 35% of r²SCAN's mean gap), two each way, so a search can miss a lower form. In cells four times as large, relaxed again in r²SCAN at the lower cutoff and with no new search, 55 formation energies moved by 0.13 eV, and 39 levels by 0.12 (root mean squares; both about 9% of that gap). Those of charged added O, of two holes and of two trapped electrons moved by up to 0.5. At the same structures, 16 r²SCAN levels differed in VASP by 0.04 eV, and 47 formation energies by 0.08 (root mean squares; 3 and 6% of that gap). From each method's conduction edge, 27 two-electron levels of added O, and of N, F or Cl in an O's place, lay on average 0.60 eV higher in r²SCAN than in the RPA with G₀W₀'s edge, and 0.42 higher in HSE06 (20 and 14% of G₀W₀'s gap). DD-PBE0's and HISS's differed from the RPA's by 2 and 4% of it (root mean squares).", "lab_check": "No energy or level of this defect in an amorphous film was compared with a measurement, so those and their trends with composition are unchecked. We found no sound measured energy of a peroxide of In, Ga or Zn. In crystals, the enthalpies of making Li₂O₂, SrO₂ and BaO₂ from their metals' oxides and O₂ were compared with measured ones, at 298 K and with r²SCAN's harmonic modes. HSE06's were too high by 0.29 eV for each added O (a root mean square; 49% of their size), which misses our bar of 0.2 eV, DD-PBE0's by 49%, HISS's by 41% and r²SCAN's by 27%. HSE06's changes between metals were off by 17% of the measured changes, within our bar of 50%. HSE06's gap of amorphous InGaZnO₄ is 21% under measured ones, and DD-PBE0's and HISS's are 8 to 9% over.", "cell": {"atoms": "In36 Ga24 Zn12 O102", "side_Å": 13.03, "film's_density_g/cm³": 6.15}, "site": "cell 4, site 167, an O that was chosen at random, apart from its cell's others", "cell's_gap_eV": {"r²SCAN": 1.33, "HSE06": 2.38, "DD-PBE0": 3.24, "HISS": 3.36, "HSE06, relaxed": 2.49}, "calculated_static_permittivity_in_the_correction": 14.0, "charges": [{"charge": "0", "starting_structures": "48", "it_is": "a peroxide ion", "bonds": ["O–O at 1.495 Å"], "its_anions": [{"atom": "O", "its_metals_(and_how_many_O_each_has)": "Ga at 1.97 Å (5 O), Ga at 2.02 Å (5 O), Zn at 2.15 Å (6 O)", "Bader_charge_e": -0.78}, {"atom": "O", "its_metals_(and_how_many_O_each_has)": "In at 2.18 Å (5 O), Zn at 2.24 Å (6 O)", "Bader_charge_e": -0.66}], "from_the_chosen_site_Å": 3.18, "film's_change": {"furthest_move": "O by 0.45 Å", "bonds_broken": "1 In–O"}, "atoms_within_3.5_Å_xyz": "O 0.34 -0.15 0.65; O -0.34 0.15 -0.65; Zn -1.77 -0.25 1.03; Ga 1.90 -1.33 0.41; Ga 0.72 1.55 1.66; In 1.20 1.32 -1.66; O -1.23 1.67 1.70; O 0.80 2.61 0.01; O -1.63 -2.20 0.08; O 2.61 -0.08 -0.89; O 1.59 -2.61 -0.94; O 2.44 0.81 1.93; In -0.48 -2.73 -1.69; O 1.42 -2.18 1.96", "its_own_atoms'_wavenumbers_cm⁻¹": [861, 526, 408, 368, 263, 228], "formation_energy_eV": {"r²SCAN": 0.78, "HSE06": 0.96, "DD-PBE0": 0.95, "HISS": 0.85, "HSE06, relaxed": 0.98}, "to_add_for_a_free_energy_eV": {"against": "0.2 bar of O₂"}}, {"charge": "−1", "starting_structures": "7", "its_anions": [{"atom": "O", "its_metals_(and_how_many_O_each_has)": "Ga at 1.86 Å (5 O), Zn at 1.88 Å (5 O), In at 2.07 Å (6 O)", "Bader_charge_e": -1.14, "spin": 0.24}], "atoms_with_at_least_0.1_of_the_hole's_spin": [{"atom": "O", "its_metals_(and_how_many_O_each_has)": "Zn at 1.95 Å (5 O), Zn at 2.06 Å (5 O), Ga at 2.17 Å (5 O), In at 2.37 Å (6 O)", "Bader_charge_e": -1.16, "spin": 0.26, "is_the_defect's_own_atom": false}, {"atom": "O", "its_metals_(and_how_many_O_each_has)": "Ga at 1.86 Å (5 O), Zn at 1.88 Å (5 O), In at 2.07 Å (6 O)", "Bader_charge_e": -1.14, "spin": 0.24, "from_the_first_Å": 2.49, "is_the_defect's_own_atom": true}, {"atom": "Zn", "Bader_charge_e": 1.43, "spin": 0.12, "from_the_first_Å": 2.06, "is_the_defect's_own_atom": false}], "from_the_chosen_site_Å": 4.89, "film's_change": {"furthest_move": "O by 1.01 Å", "move_over_0.5_Å": "2 O and 1 Zn", "bonds_broken": "1 In–O and 1 Zn–O", "bonds_made": "1 In–O"}, "atoms_within_3.5_Å_xyz": "O 0.00 0.00 0.00; Ga -0.66 0.29 -1.71; Zn -0.43 1.40 1.17; In 1.80 -0.94 -0.38; O -1.38 1.99 -0.56; O 0.34 -1.41 -2.02; O 0.27 0.21 2.66; O 0.38 1.36 -2.76; O -1.94 -2.42 -0.35; O 1.21 -2.92 0.26; O 1.18 2.71 1.18; O 2.82 0.86 -1.30; O -2.44 -0.01 -2.26; O 3.10 -0.44 1.28", "formation_energy_eV": {"r²SCAN": 0.46, "HSE06": 0.82, "DD-PBE0": 0.45, "HISS": 0.25, "HSE06, relaxed": 0.45}, "of_which_the_images'_correction_in_r²SCAN_eV": 0.08, "the_hole_as_it_relaxed_in_HSE06_directly,_with_that_method's_lengths_and_spins": {"its_anions": [{"atom": "O", "its_metals_(and_how_many_O_each_has)": "Ga at 1.82 Å (4 O), Zn at 1.89 Å (5 O), In at 2.08 Å (6 O)", "spin": 0.05}], "atoms_with_at_least_0.1_of_the_hole's_spin": [{"atom": "O", "its_metals_(and_how_many_O_each_has)": "Zn at 1.98 Å (5 O), In at 2.26 Å (6 O), Zn at 2.31 Å (5 O)", "spin": 0.8, "is_the_defect's_own_atom": false}], "from_the_chosen_site_Å": 4.72, "from_the_other_charges'_forms_Å": {"0": 7.7, "−2": 0.3}, "film's_change": {"furthest_move": "O by 1.35 Å", "move_over_0.5_Å": "4 O and 2 Zn", "bonds_broken": "2 In–O, 1 Ga–O and 1 Zn–O", "bonds_made": "2 In–O and 1 Zn–O"}, "formation_energy_eV": {"HSE06, relaxed": 0.44}}}, {"charge": "−2", "starting_structures": "39", "it_is": "an oxide ion", "its_anions": [{"atom": "O", "its_metals_(and_how_many_O_each_has)": "Ga at 1.84 Å (5 O), Zn at 1.90 Å (5 O), In at 2.04 Å (6 O)", "Bader_charge_e": -1.28}], "from_the_chosen_site_Å": 4.88, "film's_change": {"furthest_move": "O by 1.11 Å", "move_over_0.5_Å": "5 O and 1 Zn", "bonds_broken": "2 In–O and 1 Zn–O", "bonds_made": "1 In–O"}, "atoms_within_3.5_Å_xyz": "O 0.00 0.00 0.00; Ga -0.67 0.37 -1.67; Zn -0.35 1.46 1.15; In 1.74 -0.96 -0.44; O 0.34 -1.43 -2.11; O -1.40 2.07 -0.71; O 0.35 0.27 2.75; O 0.40 1.35 -2.81; O -1.94 -2.44 -0.41; O 1.20 -2.96 0.17; O 1.23 2.74 1.10; O 2.82 0.85 -1.35; O -2.43 -0.01 -2.32; O 3.11 -0.50 1.22", "its_own_atoms'_wavenumbers_cm⁻¹": [667, 595, 258], "highest_filled_Kohn–Sham_level,_where_it's_over_the_valence_edge_and_lies_at_the_defect,_from_the_conduction_edge_eV": {"r²SCAN": -0.48, "HSE06": -1.54, "DD-PBE0": -2.39, "HISS": -2.4, "HSE06, relaxed": -1.66}, "formation_energy_eV": {"r²SCAN": -0.11, "HSE06": -0.4, "DD-PBE0": -1.18, "HISS": -1.65, "HSE06, relaxed": -0.48}, "of_which_the_images'_correction_in_r²SCAN_eV": 0.36, "to_add_for_a_free_energy_eV": {"against": "0.2 bar of O₂"}}], "between_the_charges'_forms_in_r²SCAN_Å": {"0 and −1": 7.8, "0 and −2": 7.8, "−1 and −2": 0.1}, "levels_from_the_conduction_edge_eV": {"(0/−2)": {"r²SCAN": -0.45, "HSE06": -0.68, "DD-PBE0": -1.07, "HISS": -1.25, "HSE06, relaxed": -0.73}, "(0/−1)": {"r²SCAN": -0.32, "HSE06": -0.15, "DD-PBE0": -0.5, "HISS": -0.6, "HSE06, relaxed": -0.54}, "(−1/−2)": {"r²SCAN": -0.57, "HSE06": -1.21, "DD-PBE0": -1.63, "HISS": -1.89, "HSE06, relaxed": -0.92}}, "those_levels_over_the_valence_edge_eV": {"(0/−2)": {"r²SCAN": 0.89, "HSE06": 1.7, "DD-PBE0": 2.18, "HISS": 2.11, "HSE06, relaxed": 1.76}, "(0/−1)": {"r²SCAN": 1.01, "HSE06": 2.24, "DD-PBE0": 2.74, "HISS": 2.75, "HSE06, relaxed": 1.95}, "(−1/−2)": {"r²SCAN": 0.76, "HSE06": 1.17, "DD-PBE0": 1.61, "HISS": 1.46, "HSE06, relaxed": 1.57}}, "correlation_energy_U,_the_second_electron's_level_less_the_first's_eV": {"r²SCAN": -0.25, "HSE06": -1.07, "DD-PBE0": -1.14, "HISS": -1.29, "HSE06, relaxed": -0.38}, "stablest_of_these_charges_at_the_conduction_edge,_before_any_hop": {"r²SCAN": "−2", "HSE06": "−2", "DD-PBE0": "−2", "HISS": "−2", "HSE06, relaxed": "−2"}, "those_methods_agree_on_it": true, "note_on_the_runs": "A run of rough relaxations has up to four, with the time of all and the steps of the longest.", "run_times": ["rough r²SCAN relaxations of a search, in our DFT code, 35 runs (174 to 175 atoms): 179 to 1,625 s each on 4 vCPUs (AMD EPYC, Intel Xeon).", "relaxations with a learned potential, and not DFT, 2 runs (175 atoms): 8 to 12 s each on one shared H100.", "r²SCAN relaxation and single point, in our DFT code, 3 runs (175 atoms): 324 to 412 s each on 8 vCPUs (AMD EPYC, Intel Xeon).", "single points in HSE06, DD-PBE0, HISS, with the search for lower states, in our DFT code, 3 runs (175 atoms): 43 to 138 s each on one H100.", "HSE06 relaxation and single point, in our DFT code, 4 runs (175 atoms): 33 to 79 s each on one H100.", "r²SCAN force constants by finite differences, in our DFT code, 3 runs (174 to 175 atoms): 214 to 853 s each on 8 vCPUs (AMD EPYC, Intel Xeon).", "the molecule O₂ in each method, in our DFT code (2 atoms): 291 s on 8 vCPUs (AMD EPYC).", "rough r²SCAN relaxations of a search, in our DFT code (174 atoms): 7 s on one H200.", "r²SCAN relaxation and single point, in our DFT code (174 atoms): 12 s on one H200.", "single points in HSE06, DD-PBE0, HISS, with the search for lower states, in our DFT code (174 atoms): 38 s on one H200.", "HSE06 relaxation and single point, in our DFT code (174 atoms): 21 s on one H200.", "single points in r²SCAN, HSE06, DD-PBE0, HISS, with the search for lower states, in our DFT code (174 atoms): 120 s on one H200.", "single points in HSE06, with the search for lower states, in our DFT code (174 atoms): 36 s on one H200."]}